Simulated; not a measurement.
{"formula": "C11H11NO6", "space_group": "P-1", "property": "relaxed structure and formation energy", "method": {"name": "r²SCAN+rVV10", "program": "dft", "known_error": "On molecular and organic crystals with hydrogen in our tests, none with a Hubbard U, it put 14 formation energies 0.1 eV per atom below their measured enthalpies, and made volumes 5% too small, on average. Its competing phases and elements may have used any of our builds. Put on one zero, their energies agreed within 0.13 meV per atom in nine of ten, but about one magnetic run in fifty ended in another state."}, "notes": ["The hull is built from a list of measured and predicted phases of these elements, in the same method. Most of those were relaxed by a learned potential and then loosely by DFT, which in a few left the potential's cell as it was.", "The formation energy leaves out zero-point energy, which matters with so much hydrogen, and in our tests those of compounds rich in N–H bonds lay 0.06 to 0.19 eV per atom below their measured enthalpies.", "The cohesive energy is relative to free atoms, and not to free molecules.", "An organic compound can lie far above the hull and still keep, since its bonds change only over high barriers.", "The groups are judged by their atoms' distances, and leave out bonds to metals.", "A label such as C1 counts that element's sites, in the structure's order.", "The formation energy is relative to graphite, H₂ molecules, O₂ molecules and N₂ molecules.", "Our list of phases has no other structure of this formula, so none was compared.", "In a crystal of molecules, the gap in r²SCAN+rVV10 was typically 35 to 45% narrower than by G₀W₀ in our tests."], "values": {"formation_energy_eV_per_atom": -0.504, "energy_above_hull_meV_per_atom": 160, "cohesive_energy_eV_per_atom": 5.07, "band_gap_eV": 3.33, "gap_is_direct": false, "least_direct_gap_eV": 3.36, "density_g_per_cm3": 1.62, "volume_Å3_per_atom": 8.97, "magnetic_order": "none", "covalent_groups_of_non_metals_per_formula_unit": {"C7H6O4": 1, "C4H5NO2": 1}, "dimensions_of_bonding": 0, "is_polar": false, "nearest_neighbours_Å": {"H–O": 0.99, "H–N": 1.03, "C–H": 1.08, "C–O": 1.22, "C–C": 1.38}, "neighbours": {"C1 and C7": "1 O at 1.34 to 1.35 Å and 2 C at 1.39 to 1.42 Å", "C2 and C6": "1 O at 1.22 to 1.23 Å, 1 N at 1.36 to 1.38 Å and 1 C at 1.50 to 1.51 Å", "C3, C9 and C11": "1 H at 1.08 Å and 2 C at 1.38 to 1.41 Å (C–C–C 119 to 121°)", "C4": "2 O at 1.24 and 1.33 Å and 1 C at 1.45 Å", "C5": "3 C (1 at 1.40, 1 at 1.42 and 1 at 1.45 Å)", "C8 and C10": "2 H at 1.09 Å (106° apart) and 2 C at 1.50 to 1.53 Å (C–C–C 104 to 105°)", "H1, H5, H6, H8, H9, H10 and H11": "1 C at 1.08 to 1.09 Å", "H2": "1 N at 1.03 Å, facing 1 O at 1.85 Å (N–H···O 172°)", "H3, H4 and H7": "1 O at 0.99 to 1.00 Å, facing 1 O at 1.62 to 1.70 Å (O–H···O 151 to 174°)", "O1, O2 and O5": "1 C at 1.22 to 1.24 Å", "O3, O4 and O6": "1 H at 0.99 to 1.00 Å and 1 C at 1.33 to 1.35 Å", "N": "1 H at 1.03 Å and 2 C at 1.36 and 1.38 Å (C–N–C 113°)"}, "lowest_mixture_of_other_formulas": [{"formula": "NH4HCO3", "space_group": "Pccn", "share_of_atoms": 0.345, "formation_energy_eV_per_atom": -0.965, "structure_is_from": "the Materials Project"}, {"formula": "C", "share_of_atoms": 0.345}, {"formula": "H2O", "space_group": "R-3", "share_of_atoms": 0.31, "formation_energy_eV_per_atom": -1.067, "structure_is_from": "the Materials Project"}], "energy_above_that_mixture_meV_per_atom": 160}, "structure": {"cell": {"a": 6.467, "b": 7.377, "c": 11.648, "alpha": 78.34, "beta": 77.59, "gamma": 76.06}, "sites": [["C", "2i", 0.0043, 0.1297, 0.2605], ["C", "2i", 0.0537, 0.36, 0.7576], ["C", "2i", 0.0516, 0.8827, 0.8463], ["C", "2i", 0.082, 0.7549, 0.5463], ["C", "2i", 0.1503, 0.7778, 0.6526], ["C", "2i", 0.2548, 0.3436, 0.9], ["C", "2i", 0.2608, 0.8032, 0.8671], ["C", "2i", 0.2785, 0.2637, 0.7073], ["C", "2i", 0.362, 0.7055, 0.6747], ["C", "2i", 0.4083, 0.2418, 0.8065], ["C", "2i", 0.4183, 0.7163, 0.7803], ["H", "2i", 0.0686, 0.0463, 0.088], ["H", "2i", 0.0771, 0.5241, 0.0835], ["H", "2i", 0.1658, 0.6452, 0.4053], ["H", "2i", 0.2148, 0.0848, 0.3566], ["H", "2i", 0.2737, 0.1312, 0.6812], ["H", "2i", 0.3369, 0.3536, 0.626], ["H", "2i", 0.4561, 0.743, 0.9796], ["H", "2i", 0.4185, 0.3419, 0.2034], ["H", "2i", 0.46, 0.0945, 0.8457], ["H", "2i", 0.4827, 0.6387, 0.6074], ["H", "2i", 0.4461, 0.6995, 0.2208], ["O", "2i", 0.1045, 0.1827, 0.4741], ["O", "2i", 0.1109, 0.5983, 0.2855], ["O", "2i", 0.2068, 0.0543, 0.278], ["O", "2i", 0.2322, 0.6568, 0.4726], ["O", "2i", 0.2931, 0.3701, 0.9938], ["O", "2i", 0.3071, 0.8131, 0.9728], ["N", "2i", 0.0564, 0.402, 0.8672]], "relaxed_in": "r²SCAN+rVV10", "before_relaxation": {"source": "a measured one from the Crystallography Open Database", "space_group": "P-1", "cell": {"a": 6.536, "b": 7.61, "c": 11.845, "alpha": 79.8, "beta": 78.58, "gamma": 75.34}, "sites": [["C", "2i", 0.007, 0.1332, 0.2605], ["C", "2i", 0.048, 0.3586, 0.7586], ["C", "2i", 0.0497, 0.8805, 0.8445], ["C", "2i", 0.077, 0.7558, 0.5474], ["C", "2i", 0.1447, 0.7759, 0.6542], ["C", "2i", 0.2504, 0.3425, 0.8994], ["C", "2i", 0.2575, 0.8029, 0.8646], ["C", "2i", 0.2698, 0.2604, 0.71], ["C", "2i", 0.3549, 0.7035, 0.6762], ["C", "2i", 0.4012, 0.2411, 0.8072], ["C", "2i", 0.4119, 0.7156, 0.7802], ["H", "2i", 0.0529, 0.0577, 0.0984], ["H", "2i", 0.0597, 0.5385, 0.091], ["H", "2i", 0.173, 0.662, 0.414], ["H", "2i", 0.219, 0.084, 0.352], ["H", "2i", 0.2688, 0.1386, 0.6917], ["H", "2i", 0.3286, 0.3327, 0.6385], ["H", "2i", 0.435, 0.752, 0.9727], ["H", "2i", 0.4454, 0.3349, 0.2057], ["H", "2i", 0.4512, 0.1105, 0.8377], ["H", "2i", 0.4599, 0.6451, 0.6185], ["H", "2i", 0.4728, 0.7042, 0.2215], ["O", "2i", 0.1056, 0.1817, 0.4745], ["O", "2i", 0.1148, 0.5996, 0.2846], ["O", "2i", 0.2112, 0.0578, 0.2766], ["O", "2i", 0.2289, 0.6601, 0.4751], ["O", "2i", 0.2904, 0.3695, 0.9909], ["O", "2i", 0.3042, 0.8171, 0.9691], ["N", "2i", 0.0532, 0.4017, 0.8661]]}}, "measured": ["Measured at 180 K: a = 6.536 Å, b = 7.610 Å, c = 11.845 Å, α = 79.80°, β = 78.58° and γ = 75.34° (Moragues-Bartolome et al., CrystEngComm, 2012; COD 7207538). The relaxed volume is 6.1% smaller. In the measured cell, the relaxed fractional coordinates put every atom but H within 0.07 Å of its measured place, and every H within 0.21 Å. A measured place of H is often rough, above all where it was found with X-rays, which hardly see H and put it too near the atom that it is bonded to."], "notes_on_the_results": {"notes": ["DFT reaches this structure both by itself and after a learned potential has taken the relaxation's first steps. No distortion of lower symmetry was looked for, except any that an order of spins or orbitals brings, so the crystal may be unstable against one.", "Its volume ends 6% smaller than in the measured structure from which it began. The calculation leaves out thermal and zero-point expansion.", "The strongest bonds, judged by their lengths, form separate C₇H₆O₄ and C₄H₅O₂N groups, and the shortest contact between those is H–O at 1.63 Å. Between atoms other than H it is O–O at 2.61 Å.", "No moments survive from a start with parallel spins.", "The band gap is indirect, from the zone-boundary point k = (0, 0.5, 0.5) to the zone-boundary point k = (0.5, 0.5, 0). The least direct gap lies at a point near k = (0, 0.33, 0.25). Here k is in the reciprocal axes of the conventional cell."]}, "run_times": {"relaxation_and_ground_state": ["The learned potential PET-MAD, first guess at the structure, which DFT may not use (58 atoms): 49 s on 4 vCPUs (AMD EPYC).", "r²SCAN+rVV10 single point, 2 runs (58 atoms, 18 k-points, spin-polarised): 18 to 24 s each on 16 vCPUs (Intel Xeon).", "r²SCAN+rVV10 relaxation, 5 runs (58 atoms): from 11 s (18 k-points, 2 steps) to 39 s (18 k-points, 14 steps) on 16 vCPUs (Intel Xeon), summing to 2.0 min.", "r²SCAN+rVV10 single point with band energies, 3 runs (58 atoms, 18 k-points): from 9 s (bands at 15 k-points) to 32 s (bands at 88 k-points) on 16 vCPUs (Intel Xeon), summing to 64 s.", "Together these used 64 vCPU-minutes."]}}